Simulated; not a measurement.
{"formula": "C16H14N2O3", "space_group": "P-1", "property": "refractive index and optical absorption", "method": {"name": "r²SCAN+rVV10 by independent particles, moved to HSE06's gap, without excitons, local fields, phonons or spin–orbit coupling", "program": "dft", "known_error": "In our tests on three crystals of molecules or rare-gas atoms the refractive index was 6 to 9% too high, partly because their relaxed cells are denser than the measured ones."}, "notes": ["Local fields, which are strong in a molecule or a molecular ion, would lower the index most along its bonds, and can halve the birefringence, though they hardly changed a carbonate's.", "The onsets rest on HSE06's gap, which is too narrow in such crystals, and leave out excitons, which lower a real edge and so take back much of that error, or reverse it. In our two tests, that gap lay 0.3 and 0.4 eV above the measured edge of absorption.", "Coordinates of k are in the reciprocal axes of the conventional cell.", "The remaining notes are on the crystal's structure and ground state.", "In a crystal of molecules, the gap in r²SCAN+rVV10 was typically 35 to 45% narrower than by G₀W₀ in our tests."], "caution": "Some of these results are doubtful; see the notes after them.", "values": {"refractive_index_at_long_wavelengths": 1.79, "electronic_permittivity": 3.19, "refractive_index_at_589_nm": 1.84, "refractive_index_at_589_nm_by_polarisation": {"at 13° from b": 1.66, "at 27° from a": 1.9, "at 36° from c": 1.96}, "birefringence_at_long_wavelengths": 0.244, "birefringence_at_589_nm": 0.292, "abbe_number": 18, "onset_of_direct_absorption_at_1_per_μm_eV": 3.64, "onset_above_band_gap_eV": 0.0, "onset_of_direct_absorption_at_10_per_μm_eV": 3.83, "direct_absorption_at_589_nm_per_μm": 0, "efficiency_of_an_ideal_solar_cell_0.5_μm_thick_by_direct_absorption_percent": 0.7}, "structure": {"cell": {"a": 6.096, "b": 6.588, "c": 16.682, "alpha": 92.79, "beta": 99.57, "gamma": 99.15}, "sites": [["C", "2i", -0.0084, 0.2252, 0.2218], ["C", "2i", 0.0072, 0.2714, 0.9047], ["C", "2i", 0.0559, 0.9273, 0.132], ["C", "2i", 0.0808, 0.9879, 0.8208], ["C", "2i", 0.0908, 0.692, 0.4356], ["C", "2i", 0.1055, 0.7015, 0.3536], ["C", "2i", 0.2104, 0.3903, 0.8942], ["C", "2i", 0.2835, 0.1076, 0.8116], ["C", "2i", 0.2947, 0.7227, 0.4886], ["C", "2i", 0.3141, 0.7417, 0.3274], ["C", "2i", 0.3496, 0.3083, 0.8473], ["C", "2i", 0.3442, 0.2436, 0.3193], ["C", "2i", 0.4713, 0.7037, 0.9267], ["C", "2i", 0.4392, 0.2456, 0.4071], ["C", "2i", 0.505, 0.7598, 0.4642], ["C", "2i", 0.5172, 0.7718, 0.3817], ["H", "2i", 0.0475, 0.3234, 0.6918], ["H", "2i", 0.0677, 0.3356, 0.5425], ["H", "2i", 0.0359, 0.2105, 0.3516], ["H", "2i", 0.0962, 0.6641, 0.0571], ["H", "2i", 0.0988, 0.3231, 0.1878], ["H", "2i", 0.1553, 0.7041, 0.7718], ["H", "2i", 0.2143, 0.0183, 0.124], ["H", "2i", 0.3143, 0.749, 0.2627], ["H", "2i", 0.3924, 0.0413, 0.7761], ["H", "2i", 0.3226, 0.1956, 0.6389], ["H", "2i", 0.3882, 0.3734, 0.0493], ["H", "2i", 0.4782, 0.7354, 0.8635], ["H", "2i", 0.5067, 0.399, 0.8382], ["H", "2i", 0.4817, 0.8467, 0.9636], ["O", "2i", 0.2604, 0.582, 0.9333], ["O", "2i", 0.3313, 0.7207, 0.5717], ["O", "2i", 0.4674, 0.2622, 0.2678], ["N", "2i", 0.1186, 0.2227, 0.3039], ["N", "2i", 0.3287, 0.2217, 0.4669]], "relaxed_in": "r²SCAN+rVV10", "starting_structure": "a measured one from the Crystallography Open Database"}, "ground_state": {"method": "r²SCAN+rVV10", "program": "dft", "energy_above_hull_meV_per_atom": 220, "magnetic_order": "none"}, "notes_on_the_results": {"notes": ["Every transition is moved up by 0.81 eV, which makes the least direct gap 3.64 eV, as in HSE06. That is also its band gap.", "The transition across r²SCAN+rVV10's least direct gap, at a point near k = (0.07, 0.13, −0.17), is weak: its Kane energy 2|p|²/m is 0.09 eV, as a mean over polarisations. That is summed over the 2 transitions within about 0.03 eV of the lowest. The first transition at that point whose mean Kane energy is 1 eV or more lies 0.70 eV higher.", "Some polarisation reaches 1 per μm at 3.64 eV, but from 3.98 to 4.26 eV none does, and only at 4.63 eV do they all. The first polarisation lies at 43° from c and the last along b, 79° apart. In between, the strongest absorption falls back to 0.01 per μm, at 4.02 eV.", "Up to 11 eV, the mean ε₂, smoothed by 0.1 eV, has 5 peaks, of which the lowest in energy and the most prominent are 0.67 at 3.9 eV, 3.4 at 4.5 eV, 2.8 at 5.6 eV and 3.6 at 6.6 eV.", "A weaker band lies below the main absorption, and the onset at 1 per μm may be either's.", "The remaining notes are on the crystal's structure and ground state.", "Its volume ends 7% smaller than in the measured structure from which it began. The calculation leaves out thermal and zero-point expansion."]}, "run_times": {"this_property": ["HSE06 single point with band energies (70 atoms, 16 k-points, bands at 6 k-points): 42 s on 32 vCPUs (Intel Xeon).", "r²SCAN+rVV10 single point with independent-particle optics (70 atoms, 30 k-points, 268 bands, k·p interpolation between the k-points): 74 s on 16 vCPUs (Intel Xeon).", "r²SCAN+rVV10 single point with independent-particle optics (70 atoms, 30 k-points, 1 k-point for the optics, 96 empty bands): 23 s on 16 vCPUs (AMD EPYC).", "Together these used 48 vCPU-minutes."]}}